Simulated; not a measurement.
{"formula": "CdS2O7", "space_group": "P2_1/c", "property": "band gap", "method": {"name": "HSE06, without phonons or spin–orbit coupling, but for the values that name the coupling", "program": "dft"}, "notes": ["HSE06's band edges were sought on its k-mesh, at points where the ground state's bands lie at or near their edges, and where its own levels pointed to a narrower gap. So a place that symmetry doesn't fix is usually taken from those bands, and is only rough.", "Coordinates of k are in the reciprocal axes of the conventional cell."], "values": {"band_gap_eV": 6.32, "gap_type": "indirect, but nearly direct", "valence_top_at": "near k = (0.31, 0, −0.32)", "conduction_bottom_at": "Γ", "least_direct_gap_eV": 6.34, "least_direct_gap_at": "Γ", "band_gap_with_spin_orbit_eV": 6.32}, "structure": {"cell": {"a": 5.201, "b": 13.012, "c": 9.682, "beta": 121.1}, "sites": [["Cd", "4e", 0.1337, 0.1534, 0.3299], ["S", "4e", 0.2774, 0.6825, 0.5877], ["S", "4e", 0.3654, 0.0228, 0.6914], ["O", "4e", 0.0055, 0.6726, 0.432], ["O", "4e", 0.1824, 0.5129, 0.2547], ["O", "4e", 0.2367, 0.1099, 0.5832], ["O", "4e", 0.238, 0.7412, 0.7028], ["O", "4e", 0.3254, 0.5636, 0.6516], ["O", "4e", 0.4555, 0.209, 0.9158], ["O", "4e", 0.4718, 0.5583, 0.1313]], "relaxed_in": "r²SCAN", "starting_structure": "a calculated one from the Materials Project"}, "ground_state": {"method": "r²SCAN", "program": "dft", "energy_above_hull_meV_per_atom": 0, "band_gap_eV": 5.05, "magnetic_order": "none"}, "notes_on_the_results": {"notes": ["Spin–orbit coupling doesn't change the gap in r²SCAN on this structure, and so is taken not to change HSE06's."], "on_the_method": {"known_error": "In our tests on 19 crystals other than halides to which it gave over 6 eV, HSE06 missed the measured gap, mostly an edge of absorption, by 0.65 eV on average, and was usually too narrow."}}, "run_times": {"this_property": ["HSE06 single point with band energies (40 atoms, 12 k-points, bands at 7 k-points): 50 s on 16 vCPUs (AMD EPYC).", "r²SCAN+SOC single point with band energies (40 atoms, 24 k-points, with a search for the band edges over many further k-points): 33 s on 16 vCPUs (AMD EPYC).", "Together these used 22 vCPU-minutes.", "Of these, the runs added for a study of the band edges with spin–orbit coupling (methods run: r²SCAN+SOC) used 8.8 vCPU-minutes.", "A calculation may also rest on runs that weren't added for it."]}}